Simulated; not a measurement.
{"formula": "Na2Sc2TiSe6", "space_group": "C2/m", "property": "refractive index and optical absorption", "method": {"name": "r²SCAN by independent particles, moved to HSE06's gap, without excitons, local fields, phonons or spin–orbit coupling", "program": "dft", "known_error": "In our tests on 54 crystals with direct gaps over 1.2 eV, it missed the refractive index measured below the gap by 3% on average, while Abbe numbers were about a quarter too high, and absorption near the edge was often only half the measured."}, "notes": ["The onsets share the error of HSE06's gap. In our tests on 150 semiconductors to which it gave 1 to 4 eV, HSE06 missed the measured gap by 0.3 eV on average, and was up to about 1 eV too narrow in ionic ones."], "caution": "Some of these results are doubtful; see the notes after them.", "values": {"refractive_index_at_long_wavelengths": 2.78, "electronic_permittivity": 7.71, "refractive_index_at_589_nm": 3.14, "refractive_index_at_589_nm_by_polarisation": {"perpendicular to the ab plane": 2.97, "along a": 3.23, "along b": 3.28}, "birefringence_at_long_wavelengths": 0.462, "birefringence_at_589_nm": 0.304, "abbe_number": null, "onset_of_direct_absorption_at_1_per_μm_eV": 1.71, "onset_above_band_gap_eV": 0.38, "onset_of_direct_absorption_at_10_per_μm_eV": 1.8, "direct_absorption_at_589_nm_per_μm": 14, "efficiency_of_an_ideal_solar_cell_0.5_μm_thick_by_direct_absorption_percent": 21.2}, "structure": {"cell": {"a": 6.63, "b": 11.413, "c": 7.344, "beta": 107.79}, "sites": [["Na", "4g", 0, 0.1697, 0], ["Sc", "4h", 0, 0.3326, 0.5], ["Ti", "2c", 0, 0, 0.5], ["Se", "4i", 0.2477, 0, 0.287], ["Se", "8j", 0.2339, 0.1596, 0.7148]], "relaxed_in": "r²SCAN", "starting_structure": "a calculated one from the Alexandria database"}, "ground_state": {"method": "r²SCAN", "program": "dft", "energy_above_hull_meV_per_atom": 26, "magnetic_order": "none"}, "notes_on_the_results": {"notes": ["Every transition is moved up by 0.68 eV, which makes the least direct gap 1.65 eV, as in HSE06. The band gap in HSE06 is 1.33 eV, and without phonons nothing is absorbed between the two.", "The transition across r²SCAN's least direct gap, at Γ, is weak: its Kane energy 2|p|²/m is 0.20 eV, as a mean over polarisations. That is summed over the 2 transitions within about 0.03 eV of the lowest. The first transition at that point whose mean Kane energy is 1 eV or more lies 0.10 eV higher.", "Some polarisation reaches 1 per μm at 1.70 eV, and at 2.13 eV all of them do, a spread of 0.43 eV. The first polarisation lies along b and the last perpendicular to the ab plane, 90° apart.", "Up to 9 eV, the mean ε₂, smoothed by 0.1 eV, has peaks of 6.5 at 2.8 eV, 6.6 at 3.9 eV and 8.2 at 5.4 eV.", "Light of 589 nm lies above the direct gap, so the index there is the real part of a complex one, which we haven't tested and which can change fast with the wavelength. The mean index doesn't rise from 656 nm to 486, where it is 3.32 and 3.10, so it has no Abbe number.", "Sunlight (AM1.5G) offers 35.2 mA/cm² above the band gap of 1.33 eV, of which a film 500 nm thick on a mirror, with no reflection at its front, absorbs 22.5 by direct transitions. With only the radiative loss of a perfect absorber with that gap, a film's efficiency would be 21.2%. With so indirect a gap a real film also absorbs with a phonon's help, as silicon does, and could be far more efficient.", "Spin–orbit coupling, which is left out, narrows the least direct gap by 0.16 eV, and may move the onsets by as much.", "The remaining notes are on the crystal's structure and ground state.", "At its size, the gap in r²SCAN is typically 20 to 40% too narrow, by our tests, and can be under half the real one."]}, "run_times": {"this_property": ["HSE06 single point with band energies (11 atoms, 63 k-points, bands at 6 k-points): 74 s on 16 vCPUs (Intel Xeon).", "r²SCAN single point with independent-particle optics (11 atoms, 135 k-points, 138 bands, k·p interpolation between the k-points): 4.5 min on 4 vCPUs (Intel Xeon).", "r²SCAN single point with independent-particle optics (11 atoms, 135 k-points, 1 k-point for the optics, 32 empty bands): 74 s on 4 vCPUs (Intel Xeon).", "Together these used 43 vCPU-minutes."]}}